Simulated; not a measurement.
{"series": "Pt(CH3C(O)CHC(CH2)O)(acac)* → Pt(acac)* + CH3C(O)CHC(CH2)O* (acac is acetylacetonate, C5H7O2), on the clean faces of conductors", "what_changes": "the face", "about": "These values are gathered from the members' own records, and the series may have further members that aren't given here. A pair of members is compared in the methods that have both. The methods disagree on it if two put it in opposite orders, each by more than any stated margin, and it's otherwise too close to tell if one is within that margin. Signs are counted likewise. A percentage is null where the mean size is within the margin. Agreement between methods doesn't show that they're right.", "quantities": [{"quantity": "the reaction's energy, in eV", "methods_and_checks": ["Plane-wave PAW DFT. rev-vdW-DF2 made the structures and vibrations, from starts that learned potentials proposed, and r²SCAN+rVV10, optB88-vdW and RPBE are single points on those structures. optB88-vdW is close kin to rev-vdW-DF2, so their agreement shows little, and RPBE has no dispersion, so it binds large fragments too weakly. A star marks what is adsorbed. Each fragment is alone in its cell on a clean face, where a film that grows is crowded and rough. Energies are electronic, with no zero-point energy unless they say so. Against 9 binding energies of H, O and small molecules on Ru, Rh and Ir, derived from measurements, the mean absolute error was 0.33 eV (29% of the mean size) in rev-vdW-DF2, 0.49 (43%) in r²SCAN+rVV10, 0.33 (29%) in optB88-vdW and 0.29 (25%) in RPBE. In rev-vdW-DF2, all of them were too strong. RPBE's error is mostly that of NH₃ and two alkanes, which it binds too weakly or not at all. In rev-vdW-DF2, 7 differences between them of over 0.2 eV (0.61 on average) were 25% off, and 100% had the right sign. So rev-vdW-DF2 missed our pass mark (0.2 eV and 25%, with differences under 50% off and 85% right in sign). Trends between faces are barely tested. No measured case had a halogen, a precursor or a large ligand, or was on Mo or a compound. In all 26 whole reactions that were checked against tabulated enthalpies (of metal halides, carbonyls and RuO₄), all four methods put the way from the gaseous precursor to the film too far uphill, by a mean 1.6 to 1.9 eV a molecule (47% to 57% of the mean size). Their spread doesn't show this error, and how it's shared among the steps is unknown."], "members": [{"member": "Pt(111)", "rev-vdW-DF2": 0.57, "r²SCAN+rVV10": 0.66, "optB88-vdW": 0.58, "RPBE": -0.47}, {"member": "PtSi(011)", "rev-vdW-DF2": -1.25, "r²SCAN+rVV10": -1.36, "optB88-vdW": -1.12, "RPBE": -0.55}], "agreement": {"margin": 0.05, "all methods but RPBE": {"on_each_member's_sign": {"agree": 2, "disagree": 0}, "on_each_pair's_order": {"agree": 1, "disagree": 0}}, "all methods": {"on_each_member's_sign": {"agree": 1, "disagree": 1}, "on_each_pair's_order": {"agree": 1, "disagree": 0}}, "r²SCAN+rVV10 against rev-vdW-DF2": {"on_each_member's_sign": {"agree": 2, "disagree": 0}, "on_each_pair's_order": {"agree": 1, "disagree": 0}, "mean_difference": -0.01, "mean_absolute_difference_as_percent_of_the_mean_size": 11.0, "mean_absolute_difference_in_changes_between_members_as_percent_of_their_mean_size": 11.0}, "optB88-vdW against rev-vdW-DF2": {"on_each_member's_sign": {"agree": 2, "disagree": 0}, "on_each_pair's_order": {"agree": 1, "disagree": 0}, "mean_difference": 0.07, "mean_absolute_difference_as_percent_of_the_mean_size": 7.7, "mean_absolute_difference_in_changes_between_members_as_percent_of_their_mean_size": 6.6}, "RPBE against rev-vdW-DF2": {"on_each_member's_sign": {"agree": 1, "disagree": 1}, "on_each_pair's_order": {"agree": 1, "disagree": 0}, "mean_difference": -0.17, "mean_absolute_difference_as_percent_of_the_mean_size": 95.6, "mean_absolute_difference_in_changes_between_members_as_percent_of_their_mean_size": 95.6}}}, {"quantity": "the barrier, as the rise from the reactants to the highest of them, the top and the products, in eV", "methods_and_checks": ["Plane-wave PAW DFT. rev-vdW-DF2 made the structures and vibrations, from starts that learned potentials proposed, and r²SCAN+rVV10, optB88-vdW and RPBE are single points on those structures. optB88-vdW is close kin to rev-vdW-DF2, so their agreement shows little, and RPBE has no dispersion, so it binds large fragments too weakly. A star marks what is adsorbed. Each fragment is alone in its cell on a clean face, where a film that grows is crowded and rough. Energies are electronic, with no zero-point energy unless they say so. Against 15 barriers of small molecules on Ru, Rh, Ir and NiAl, derived from measurements (three are those of functionals that match molecular beams, one of them RPBE), the mean absolute error was 0.41 eV (46% of the mean size) in rev-vdW-DF2, 0.50 (55%) in r²SCAN+rVV10, 0.35 (39%) in optB88-vdW and 0.16 (18%) in RPBE. On average rev-vdW-DF2 put the 7 from the gas 0.56 eV (77%) too low, the 5 splittings on the surface 0.29 eV (31%) too low and the 3 recombinations 0.28 eV (22%) too high. In rev-vdW-DF2, 29 differences between them of over 0.2 eV (0.87 on average) were 58% off, and 86% had the right sign. So rev-vdW-DF2 missed our pass mark (0.2 eV and 25%, with differences under 50% off and 85% right in sign). RPBE met it. Trends between faces are barely tested. No measured case had a halogen, a precursor or a large ligand, or was on Mo or a silicide. In all 26 whole reactions that were checked against tabulated enthalpies (of metal halides, carbonyls and RuO₄), all four methods put the way from the gaseous precursor to the film too far uphill, by a mean 1.6 to 1.9 eV a molecule (47% to 57% of the mean size). Their spread doesn't show this error, and how it's shared among the steps is unknown."], "members": [{"member": "Pt(111)", "note": "The saddle's mode hardly changes the reacting Pt–O distance, so it's mainly another motion, such as a turn, a slide or an approach to the slab.", "rev-vdW-DF2": 1.1, "r²SCAN+rVV10": 1.15, "optB88-vdW": 1.09, "RPBE": 0.61}, {"member": "PtSi(011)", "rev-vdW-DF2": 0.36, "r²SCAN+rVV10": 0.45, "optB88-vdW": 0.34, "RPBE": 0.29}], "agreement": {"margin": 0.05, "all methods but RPBE": {"on_each_member's_sign": {"agree": 2, "disagree": 0}, "on_each_pair's_order": {"agree": 1, "disagree": 0}}, "all methods": {"on_each_member's_sign": {"agree": 2, "disagree": 0}, "on_each_pair's_order": {"agree": 1, "disagree": 0}}, "r²SCAN+rVV10 against rev-vdW-DF2": {"on_each_member's_sign": {"agree": 2, "disagree": 0}, "on_each_pair's_order": {"agree": 1, "disagree": 0}, "mean_difference": 0.07, "mean_absolute_difference_as_percent_of_the_mean_size": 9.6, "mean_absolute_difference_in_changes_between_members_as_percent_of_their_mean_size": 5.4}, "optB88-vdW against rev-vdW-DF2": {"on_each_member's_sign": {"agree": 2, "disagree": 0}, "on_each_pair's_order": {"agree": 1, "disagree": 0}, "mean_difference": -0.015, "mean_absolute_difference_as_percent_of_the_mean_size": 2.1, "mean_absolute_difference_in_changes_between_members_as_percent_of_their_mean_size": 1.4}, "RPBE against rev-vdW-DF2": {"on_each_member's_sign": {"agree": 2, "disagree": 0}, "on_each_pair's_order": {"agree": 1, "disagree": 0}, "mean_difference": -0.28, "mean_absolute_difference_as_percent_of_the_mean_size": 38.4, "mean_absolute_difference_in_changes_between_members_as_percent_of_their_mean_size": 56.8}}}]}